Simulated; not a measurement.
{"formula": "La3InO6", "space_group": "Cmc2_1", "property": "electric field gradients and quadrupole couplings", "method": {"name": "r²SCAN", "program": "dft", "known_error": "In our tests on 74 crystals, 83 quadrupole couplings of various elements lay typically 10% from the measured ones, and within 25% four times in five, though small ones can be far off."}, "notes": ["The gradients are for atoms at rest. Vzz is the tensor's principal value of largest size. A coupling is the size of eQVzz/h, for the isotope's tabulated quadrupole moment Q (Stone, IAEA, INDC(NDS)-0833, 2021). A site's number counts its element's sites in the structure's order.", "Spin–orbit coupling is left out, which can move the gradients at and beside In. In our tests it moved some heavy elements' by next to nothing, and Bi's in Bi₂Se₃ by over half.", "The remaining notes are on the crystal's structure and ground state.", "The gap in r²SCAN is typically 20 to 30% too narrow, by our tests."], "caution": "Some of these results are doubtful; see the notes after them.", "structure": {"cell": {"a": 9.466, "b": 11.902, "c": 5.842}, "sites": [["La", "4a", 0, 0.1034, 0], ["La", "8b", 0.1958, 0.3934, 0.0432], ["In", "4a", 0, 0.314, 0.5678], ["O", "4a", 0, 0.2823, 0.2256], ["O", "4a", 0, 0.4681, 0.734], ["O", "8b", 0.1594, 0.0135, 0.2732], ["O", "8b", 0.1595, 0.2365, 0.7569]], "relaxed_in": "r²SCAN", "starting_structure": "a calculated one from the Alexandria database"}, "values": {"sites": {"La1": {"Vzz_1e21_V_per_m2": 3.7, "asymmetry": 0.18, "isotope": "139La", "quadrupole_coupling_size_MHz": 18.4, "highest_NQR_line_MHz": 3.93}, "La2": {"Vzz_1e21_V_per_m2": -12.4, "asymmetry": 0.81, "isotope": "139La", "quadrupole_coupling_size_MHz": 61.6, "highest_NQR_line_MHz": 12.3}, "In": {"Vzz_1e21_V_per_m2": -9.78, "asymmetry": 0.46, "Vzz_axis": "towards a neighbouring O", "isotope": "115In", "quadrupole_coupling_size_MHz": 183, "highest_NQR_line_MHz": 29.9}, "O1": {"Vzz_1e21_V_per_m2": 8.72, "asymmetry": 0.0, "isotope": "17O", "quadrupole_coupling_size_MHz": 5.4, "highest_NQR_line_MHz": 1.62}, "O2": {"Vzz_1e21_V_per_m2": 6.11, "asymmetry": 0.19, "isotope": "17O", "quadrupole_coupling_size_MHz": 3.78, "highest_NQR_line_MHz": 1.13}, "O3": {"Vzz_1e21_V_per_m2": -0.78, "asymmetry": 0.52, "isotope": "17O", "quadrupole_coupling_size_MHz": 0.486, "highest_NQR_line_MHz": 0.139}, "O4": {"Vzz_1e21_V_per_m2": 5.93, "asymmetry": 0.04, "isotope": "17O", "quadrupole_coupling_size_MHz": 3.67, "highest_NQR_line_MHz": 1.1}}}, "ground_state": {"method": "r²SCAN", "program": "dft", "energy_above_hull_meV_per_atom": 29, "magnetic_order": "none"}, "notes_on_the_results": {"notes": ["By Löwdin's projections, In's p orbital along the axis of Vzz holds 0.45 electrons, and the two across it 0.41 each on average. These counts move charge from anions to cations, so they compare only between sites with like neighbours, and to about 0.03 electron. In our tests an imbalance of under 0.2 electron followed the gradient poorly.", "Where the asymmetry is near 1, Vzz's sign and axis say little."]}, "run_times": {"this_property": ["r²SCAN single point with electric field gradients (20 atoms, 120 k-points): 36 s on 4 vCPUs (AMD EPYC).", "r²SCAN single point (20 atoms, 120 k-points): 45 s on 4 vCPUs (AMD EPYC).", "Together these used 5.4 vCPU-minutes."]}}